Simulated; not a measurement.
{"formula": "ZrO2", "space_group": "Pbca", "property": "point defect", "of": {"defect": "C on O's site", "site": ["O", "8c", 0.0021, 0.0222, 0.7388]}, "method": {"name": "DD-RSH-CAM supercell at one k-point, with the atoms held where r²SCAN left them after a search in PBEsol, and corrected for its size", "program": "VASP 6.6.1, with our DFT code for the band gap and the permittivities, and pydefect 0.10.1 for the correction", "known_error": "Four deep acceptors' levels were 0.4 to 1.2 eV deeper than measured."}, "notes": ["The remaining notes are on the crystal's structure and ground state.", "The gap in r²SCAN is typically 20 to 30% too narrow, by our tests."], "caution": "Some of these results are doubtful; see the notes after them.", "structure": {"cell": {"a": 5.099, "b": 10.092, "c": 5.27}, "sites": [["Zr", "8c", 0.247, 0.1156, 0.0342], ["O", "8c", 0.0021, 0.0222, 0.7388], ["O", "8c", 0.1277, 0.7104, 0.3742]], "relaxed_in": "r²SCAN", "starting_structure": "a calculated one from the Materials Project"}, "values": {"host_band_gap_eV": 6.29, "stable_charges": null, "transition_levels": [{"charges": "+4/+3", "above_valence_band_eV": 3.4, "below_conduction_band_eV": 2.89}, {"charges": "+3/-2", "above_valence_band_eV": null, "below_conduction_band_eV": null}]}, "ground_state": {"method": "r²SCAN", "program": "our DFT code", "energy_above_hull_meV_per_atom": 13, "magnetic_order": "none"}, "notes_on_the_results": {"notes": ["Charges from +4 to −2 were calculated, in a supercell of 96 atoms whose images lie 10.5 Å apart. There, at one mean-value k-point, away from Γ, VASP relaxed 22 defect structures with PBEsol, and then, with r²SCAN, the best at each charge that the defect held. A relaxation stops, often at its first step in the second functional, once it is predicted to gain under 4 meV more in the first or 8 meV in the second, and that gain is counted. One that runs out of steps may have up to 50 meV left. The size correction (after Kumagai and Oba) uses a static permittivity of 22 to 28 by axis. Of two sites it is on the one that is lowest at a charge of −2, by 0.50 eV in PBEsol. Its other charges were started only there, and on another site its levels may differ.", "VASP then ran DD-RSH-CAM on seven of the defect's structures and on the perfect cell, with the atoms held. Those are the states that were stable in r²SCAN or might become so, and the hybrid hasn't tested any other charge. The valence-band top is the perfect cell's highest level, moved by r²SCAN's step from its k-point to the true top, and the gap of 6.3 eV is DD-RSH-CAM's by our DFT code. DD-RSH-CAM's share of exact exchange falls from 100% at short range to 20% at long range, which is the inverse of the crystal's electronic permittivity, and is half way between at 0.3 Å. Where a band edge is made of d levels whose shell isn't full, DD-RSH-CAM's gap can be far too wide: by 1 to 3 eV in the monoxides from MnO to NiO (Liu et al., 2020, J. Phys.: Condens. Matter 32, 015502). In our tests it is 0.7 eV too wide in TiO₂, whose shell is empty, and in LiCoO₂, whose cobalt has no moment, it is 6.5 eV where HSE06 gives 4.2.", "The study in r²SCAN has these doubts. The closed shell at a charge of +2 came out unstable beside a stable open one, from whose structure it wasn't started. So a lower form or spin of it may have been missed, and its energy and levels aren't settled. The closed shell at a charge of 0 came out unstable beside a stable open one, from whose structure it wasn't started. So a lower form or spin of it may have been missed, and its energy and levels aren't settled. That charge may be the lowest in mid-gap, so the energy there isn't settled. The hybrid ran only on its structures, so a level beside a charge of +2 and 0 isn't settled here either.", "As the Fermi level rises through the gap, the defect's charge seems to go from +4 to +3, then −2. (+4/+3) lies 3.40 eV above the valence-band top and 2.89 eV below the conduction-band bottom. (+3/−2) isn't settled, and came out 3.77 eV above the valence-band top and 2.52 eV below the conduction-band bottom. It takes more than one electron at once (negative U), and there the charge +2 lies 0.19 eV higher, +1 lies 0.22 eV higher, 0 lies 0.20 eV higher and −1 lies 0.09 eV higher.", "Counting from the valence-band top, the study from r²SCAN's energies, in HSE06's gap of 5.4 eV, has (+4/+3) at 2.66 eV; (+3/−1) at 3.02 eV; (−1/−2) at 3.06 eV. That puts (+4/+3) 2.72 eV, (+3/−1) 2.35 eV and (−1/−2) 2.31 eV below HSE06's conduction-band bottom. Not all of that study's levels are settled.", "At a charge of −2, it has 4 Zr at 2.10 to 2.14 Å and 4 O at 2.64 Å, where O had 4 Zr at 2.16 to 2.23 Å and 4 O at 2.55 Å. At a charge of +3, with one unpaired electron and 48% of the atoms' spin on one C, it has 3 O at 1.37 to 2.62 Å and 1 Zr at 2.27 Å, where O had 4 Zr at 2.16 to 2.23 Å and 4 O at 2.55 Å (of which 3 Zr are now 2.36 to 3.94 Å away and 3 O are now 3.25 to 3.74 Å away), and lies 1.6 Å off the site. At a charge of +4, it has 3 O at 1.30 to 2.55 Å and 1 Zr at 2.30 Å, where O had 4 Zr at 2.16 to 2.23 Å and 4 O at 2.55 Å (of which 3 Zr are now 2.64 to 4.13 Å away and 3 O are now 3.34 to 3.86 Å away), and lies 1.7 Å off the site.", "At a charge of +4, DD-RSH-CAM leaves a force of 1.3 eV/Å, net of any in the perfect cell, on an atom, so that state might gain up to some tenths of an eV by relaxing.", "No charge more positive than +4 was calculated, though it may reach one, so a level may be missing. Only the nearest neighbours are listed, so longer bonds may be left out.", "The remaining notes are on the crystal's structure and ground state.", "The crystal lies 13 meV per atom above another structure of this formula, a measured one (COD 2300296) in space group P2_1/c."]}, "run_times": {"this_property": ["Our DFT code, r²SCAN DFPT permittivity and Born charges with their ground state (24 atoms, 48 k-points, further k-points of its own for the field's response): 17 s on 16 vCPUs (AMD EPYC).", "Our DFT code, RPA@r²SCAN dielectric matrix at one q-point with its ground state (24 atoms, 4 k-points, 1,131 empty bands, 150 eV screening cutoff): 21 s on 16 vCPUs (AMD EPYC).", "Our DFT code, DD-RSH-CAM single point (24 atoms, 18 k-points): 45 s on 16 vCPUs (AMD EPYC).", "Our DFT code, DD-RSH-CAM's screened stand-in single point with band energies (24 atoms, 18 k-points, bands at 3 k-points): 81 s on 16 vCPUs (AMD EPYC).", "Our DFT code, r²SCAN single point (24 atoms, 48 k-points): 15 s on 4 vCPUs (AMD EPYC).", "Our DFT code, HSE06 single point with band energies (24 atoms, 18 k-points, bands at 3 k-points): 66 s on 16 vCPUs (AMD EPYC).", "Our DFT code, r²SCAN single point with band energies (24 atoms, 64 k-points, bands at 4 k-points): 18 s on 4 vCPUs (AMD EPYC).", "Our DFT code, r²SCAN DFPT Γ-point phonons, permittivity and Born charges with their ground state (24 atoms, 48 k-points, further k-points of its own for the field's response): 71 s on 16 vCPUs (AMD EPYC).", "pydefect, finite-size charge corrections, 31 runs: 2 s each on 4 vCPUs (AMD EPYC), summing to 62 s.", "Its runs, timed or not, include those on the perfect crystal, and the semilocal search for the defect's structures."]}}